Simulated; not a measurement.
{"formula": "LiAlGe", "space_group": "F-43m", "property": "point defect", "of": {"defect": "interstitial Ge"}, "method": {"name": "HSE06 supercell at one k-point, with the atoms held where r²SCAN left them after a search in PBEsol, and corrected for its size", "program": "VASP 6.6.1, with our DFT code for the band gap and the permittivities, and pydefect 0.10.1 for the correction"}, "notes": ["Only its likeliest places were calculated, so a lower one may have been missed. Only the nearest neighbours are listed, so longer bonds may be left out.", "A shallow level's depth isn't the hybrid's own, since the model takes its mass and permittivity from the study in r²SCAN."], "caution": "Some of these results are doubtful; see the notes after them.", "values": {"host_band_gap_eV": 0.42, "stable_charges": [2, 1, 0], "further_charges_may_be_stable": true, "transition_levels": [{"charges": "+2/+1", "above_valence_band_eV": 0.37, "below_conduction_band_eV": 0.05, "kind": "shallow donor"}, {"charges": "+1/0", "above_valence_band_eV": 0.4, "below_conduction_band_eV": 0.01, "kind": "shallow donor"}]}, "structure": {"cell": {"a": 5.968}, "sites": [["Li", "4a", 0, 0, 0], ["Al", "4b", 0.5, 0.5, 0.5], ["Ge", "4c", 0.25, 0.25, 0.25]], "relaxed_in": "r²SCAN", "starting_structure": "a measured one from the Crystallography Open Database"}, "ground_state": {"method": "r²SCAN", "program": "our DFT code", "energy_above_hull_meV_per_atom": 0, "magnetic_order": "none"}, "notes_on_the_results": {"notes": ["Charges from +4 to 0 were calculated, in a supercell of 48 atoms whose images lie 10.3 Å apart. There, at one mean-value k-point, away from Γ, VASP relaxed 17 defect structures with PBEsol, and then, with r²SCAN, the best at each charge that the defect held. A relaxation stops, often at its first step in the second functional, once it is predicted to gain under 4 meV more in the first or 8 meV in the second, and that gain is counted. One that runs out of steps may have up to 50 meV left. The size correction (after Kumagai and Oba) uses a static permittivity of 16.9.", "VASP then ran HSE06 on three of the defect's structures and on the perfect cell, with the atoms held. Those are the states that were stable in r²SCAN or might become so, and the hybrid hasn't tested any other charge. The valence-band top is the perfect cell's highest level, moved by r²SCAN's step from its k-point to the true top, and the gap of 0.4 eV is HSE06's by our DFT code.", "As the Fermi level rises through the gap, the defect's charge goes from +2 to +1, then 0. (+2/+1) is shallow: no deeper state of its electron was found, and a hydrogen-like model with a calculated band mass of 0.26 free-electron masses binds it by roughly 0.05 eV. (+1/0) is shallow: no deeper state of its electron was found, and a hydrogen-like model with a calculated band mass of 0.26 free-electron masses binds it by roughly 0.013 eV. No negative state was found to be stable in the gap.", "Counting from the valence-band top, the study from r²SCAN's energies, in the same gap, has (+2/+1) shallow, about 0.05 eV from the conduction-band bottom by a hydrogen-like model; (+1/0) shallow, about 0.013 eV from the conduction-band bottom by a hydrogen-like model.", "At a charge of +2, it has 4 Li at 2.68 Å, 4 Al at 2.70 Å and 6 Ge at 2.99 Å.", "No run was made at a negative charge, since the search stops where PBEsol shows no level of the defect's own for more electrons, so such a state isn't ruled out.", "The remaining notes are on the crystal's structure and ground state.", "Learned potentials relaxed some other structures of this formula and put them higher, and DFT didn't calculate them, so one may still be lower.", "In r²SCAN, a gap as narrow as this crystal's is often half the real one, or less."], "on_the_method": {"known_error": "This sort of defect wasn't checked systematically, but donors' levels deeper than 0.1 eV were 0.3 eV from measured ones on average, and anion vacancies' 0.5 eV."}}, "run_times": {"this_property": ["Our DFT code, r²SCAN single point (3 atoms, 6×6×6 k-mesh): 4 s on 4 vCPUs (AMD EPYC).", "Our DFT code, HSE06 single point with band energies (3 atoms, 7×7×7 k-mesh, bands at 2 k-points): 19 s on 16 vCPUs (AMD EPYC).", "Our DFT code, r²SCAN single point with band energies (3 atoms, 7×7×7 k-mesh, bands at 4 k-points): 5 s on 4 vCPUs (AMD EPYC).", "Our DFT code, r²SCAN DFPT Γ-point phonons, permittivity and Born charges with their ground state (3 atoms, 7×7×7 k-mesh, 10×10×10 k-mesh for the density and further k-points of its own for the field's response): 20 s on 4 vCPUs (AMD EPYC).", "pydefect, finite-size charge corrections, 18 runs: 2 to 3 s each on 4 vCPUs, summing to 39 s.", "Its runs, timed or not, include those on the perfect crystal, and the semilocal search for the defect's structures."]}}